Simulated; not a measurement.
{"reaction": "Y(NH2)3 → Y(NH2)2 + NH2", "what": "Loss of NH2 from triamidoyttrium as a radical, in the gas", "ligands": {"NH2": "amido"}, "about": "Each species is calculated as one uncharged molecule in vacuum, in its lowest form found, whatever its form in a real solid, liquid or vapour. Molecules are chosen to fill series, and some have never been made.", "series": ["Loss of NH2 from M(NH2)3 as a radical, in the gas", "Loss of X from YX3 as a radical, in the gas", "Loss of NH2 from Y(NH2)Z2 as a radical, in the gas"], "method": {"program": "The DFT code, in Gaussian basis sets, with all electrons and scalar relativity (X2C).", "structures": "Shapes, conformers and spins were searched with the learned potential OrbMol-v2. The lowest few of each spin were then relaxed in PBE0-D3(BJ), which also gave the harmonic vibrations. That used x2c-TZVPPall on C and H, and the energies' basis on other atoms.", "energies": "Single points on those structures, each with a search for lower electronic states, in x2c-TZVPPall (quadruple zeta from K on) with added diffuse functions, and with no counterpoise correction. Open shells are unrestricted, and so is a singlet where that lowers it. Each species has the spin that is lowest in ωB97M-V, which is the main method. ωB97M(2) is a double hybrid. Its second-order term can fail badly for a partly filled d shell, above all in the first row.", "CCSD(T)": "On restricted Hartree–Fock orbitals, in x2c-TZVPPall, plus MP2's change on going to x2c-QZVPPall with added diffuse functions. Hf to Hg instead have cc-pwCVTZ-PP and cc-pwCVQZ-PP, with core potentials. The valence is correlated, with any shells just under it, and the rest is frozen. It isn't extrapolated to a complete basis.", "thermal_terms": "An ideal gas at 1 bar, of rigid rotors with PBE0-D3(BJ)'s unscaled harmonic vibrations. The entropy of modes under about 100 cm⁻¹ is damped by Grimme's formula. Only one conformer counts, so entropies and free energies of floppy molecules are rough. All the methods share these terms, and the spin–orbit shift.", "charges_and_bond_orders": "Intrinsic charges and spin populations come from the DFT code's own form of intrinsic atomic orbitals, and bond orders are Wiberg–Mayer indices in similar orbitals.", "spin_orbit_coupling": "Its shift is that of self-consistent two-component PBE0, in a triple-zeta basis with spin–orbit core potentials on heavy atoms. A light degenerate radical has its first-order lowering instead, and a free F, Cl or Br atom has its hydride's shift plus that lowering (an atom's from the DFT code's built-in PBE atom)."}, "check_against_measurements": "This reaction counts as unchecked, as the check had too few cases like it. On 30 measured transition metals' bond enthalpies (nearly all to F, Cl or methyl, and none of them to Zr or Hf), ωB97M-V is off by a mean of 18 kJ/mol (4.8%), and passes the marks that were set beforehand.", "check_of_the_search": "Of 139 random reactions that were searched again, with 2.5 times the effort and other random starts, 0 of 263 species and 2 of 32 saddles came out over 4 kJ/mol lower. The largest fall in a barrier was 41 kJ/mol (13%). The reaction enthalpies moved by a mean of 0.1 kJ/mol (0.04%). That leaves out 1 whose repeat hadn't ended.", "products_less_reactants": {"enthalpy_at_298_K_kJ_per_mol": {"ωB97M-V": 414.5, "PBE0-D3(BJ)": 391.8, "r²SCAN-D4": 388.9, "ωB97M(2)": 402.1, "CCSD(T)": 405.6}, "agreement": "The 5 values agree on its sign. They span 26 kJ/mol, or 6% of ωB97M-V's.", "its_parts_kJ_per_mol": {"ωB97M-V electronic energy": 425.4, "spin–orbit shift": 0.0, "PBE0-D3(BJ) zero-point energy": -14.5, "heating to 298 K": 3.7}, "PBE0-D3(BJ)_entropy_at_298_K_J_per_mol_K": 164, "ωB97M-V_Gibbs_energy_at_1_bar_kJ_per_mol": {"298 K": 366, "500 K": 332, "700 K": 299}, "D3(BJ)_dispersion's_part_of_PBE0's_value_kJ_per_mol": 2.3}, "the_broken_bond_in_PBE0-D3(BJ)": {"ligand": "NH2", "distances_Å": {"Y–N": 2.15}, "bond_order": 0.96, "relaxed_force_constant_N_per_m": 230, "ligand's_intrinsic_charge_e": -0.46, "ligand's_Bader_charge_e": -0.72, "electronic_energy_to_part_the_unrelaxed_fragments_kJ_per_mol": 405, "their_relaxation_afterwards_kJ_per_mol": {"the rest": -3, "the ligand": -1}}, "ceilings_on_the_rate": {"method": "A rough ceiling, as no path was searched: the equilibrium constant, times the rate at which the two products would rejoin if every collision of hard spheres 5 Å across did so, and at most kT/h. A barrier to rejoining, a change of spin or the need to line up makes the real rate lower, perhaps by powers of ten. It's the forward rate alone, in the high-pressure limit, so a small molecule at a reactor's pressure can be far slower, and a surface far faster. The rates aren't checked against measurements, and an error of 10 kJ/mol changes one 8-fold at 300 °C. The methods share their entropies, whose error can be tenfold too, and isn't in the spread.", "200 °C": {"log10_of_the_rate_per_s": {"ωB97M-V": -27.1, "PBE0-D3(BJ)": -24.6, "r²SCAN-D4": -24.3, "ωB97M(2)": -25.7, "CCSD(T)": -26.1}, "spread_across_methods_in_powers_of_ten": 2.8, "in_ωB97M-V": {"set_by": "the products' parting", "ΔH_kJ_per_mol": 413, "log10_of_the_prefactor_of_exp(−ΔH/RT)_per_s": 18.5}}, "300 °C": {"log10_of_the_rate_per_s": {"ωB97M-V": -19.2, "PBE0-D3(BJ)": -17.1, "r²SCAN-D4": -16.8, "ωB97M(2)": -18.0, "CCSD(T)": -18.4}, "spread_across_methods_in_powers_of_ten": 2.3, "in_ωB97M-V": {"set_by": "the products' parting", "ΔH_kJ_per_mol": 412, "log10_of_the_prefactor_of_exp(−ΔH/RT)_per_s": 18.4}}, "400 °C": {"log10_of_the_rate_per_s": {"ωB97M-V": -13.6, "PBE0-D3(BJ)": -11.8, "r²SCAN-D4": -11.6, "ωB97M(2)": -12.6, "CCSD(T)": -12.9}, "spread_across_methods_in_powers_of_ten": 2.0, "in_ωB97M-V": {"set_by": "the products' parting", "ΔH_kJ_per_mol": 410, "log10_of_the_prefactor_of_exp(−ΔH/RT)_per_s": 18.3}}}, "species": [{"species": "Y(NH2)3", "name": "triamidoyttrium", "formula": "H6N3Y", "spin": "singlet", "starts_relaxed": {"by the learned potential": 32, "by DFT, until clearly higher": 1}, "in_PBE0-D3(BJ)": {"bonds_to_the_centre": [{"ligand": "NH2", "count": 3, "distances_Å": {"Y–N": 2.15}, "bond_order": 0.96, "relaxed_force_constant_N_per_m": 230, "ligand's_intrinsic_charge_e": -0.46}], "angles_degrees": {"N–Y–N": [120]}, "centre's_charge_e": {"intrinsic": 1.37, "Bader": 2.15}, "dipole_moment_D": 0.0, "highest_filled_level_eV": -6.39, "orbital_gap_eV": 5.21, "zero_point_energy_kJ_per_mol": 188.9, "entropy_at_298_K_J_per_mol_K": 353, "strongest_harmonic_infrared_bands_[cm⁻¹,km/mol]": [[500, 456], [563, 500], [1549, 92], [3534, 14], [3617, 11]], "atoms_Å": "Y 0.000 0.000 0.000; N 1.573 0.536 -1.364; H 2.570 0.472 -1.194; H 1.478 0.903 -2.304; N 0.484 -0.766 1.949; H 1.405 -0.922 2.341; H -0.171 -1.049 2.668; N -2.057 0.228 -0.583; H -2.882 0.012 -0.037; H -2.399 0.577 -1.471"}}, {"species": "Y(NH2)2", "name": "diamidoyttrium", "formula": "H4N2Y", "spin": "doublet", "⟨S²⟩_in_ωB97M-V": 0.75, "starts_relaxed": {"by the learned potential": 32, "by DFT, until clearly higher": 5}, "in_PBE0-D3(BJ)": {"bonds_to_the_centre": [{"ligand": "NH2", "count": 2, "distances_Å": {"Y–N": 2.108}, "bond_order": 1.06, "relaxed_force_constant_N_per_m": 256, "ligand's_intrinsic_charge_e": -0.4}], "angles_degrees": {"N–Y–N": [116]}, "centre's_charge_e": {"intrinsic": 0.81, "Bader": 1.41}, "centre's_intrinsic_spin_population": 0.99, "dipole_moment_D": 0.27, "highest_filled_level_eV": -3.96, "orbital_gap_eV": 2.32, "zero_point_energy_kJ_per_mol": 124.0, "entropy_at_298_K_J_per_mol_K": 323, "strongest_harmonic_infrared_bands_[cm⁻¹,km/mol]": [[474, 153], [563, 104], [582, 58], [1539, 108], [3617, 26]], "atoms_Å": "Y 0.000 0.000 0.000; N -0.474 -0.229 -2.042; H 0.172 -0.107 -2.815; H -1.366 -0.475 -2.452; N -1.588 -0.329 1.347; H -2.545 -0.581 1.134; H -1.530 -0.260 2.358"}}, {"species": "NH2", "name": "aminyl radical", "formula": "H2N", "smiles": "[NH2]", "spin": "doublet", "⟨S²⟩_in_ωB97M-V": 0.753}], "run_times": ["search over shapes, conformers and spins, with the learned potential OrbMol-v2, 3 runs (3 to 10 atoms): 13 to 51 s each on 4 vCPUs (AMD EPYC).", "PBE0-D3(BJ) relaxations and vibrations, in the DFT code, 3 runs (3 to 10 atoms): 11 to 662 s each on 4 vCPUs (AMD EPYC).", "single points in four functionals, with PBE0's charges and bond orders, in the DFT code, 3 runs (3 to 10 atoms): 13 to 148 s each on 4 vCPUs (AMD EPYC).", "PBE0 single points without and with spin–orbit coupling, in the DFT code, 3 runs (3 to 10 atoms): 6 to 44 s each on 4 vCPUs (AMD EPYC).", "CCSD(T) in a triple-zeta basis, and MP2 in a quadruple-zeta one, in the DFT code (10 atoms): 39 s on 16 vCPUs (Intel Xeon).", "CCSD(T) in a triple-zeta basis, and MP2 in a quadruple-zeta one, in the DFT code (7 atoms): 83 s on 8 vCPUs (AMD EPYC).", "CCSD(T) in a triple-zeta basis, and MP2 in a quadruple-zeta one, in the DFT code (3 atoms): 6 s on 4 vCPUs (AMD EPYC).", "PBE0-D3(BJ) single points of the two unrelaxed fragments, in the DFT code (7 atoms): 12 s on 4 vCPUs (AMD EPYC)."]}